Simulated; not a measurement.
{"formula": "ScMgRh4Ga2", "space_group": "P4/mmm", "property": "electric field gradients and quadrupole couplings", "method": {"name": "r²SCAN", "program": "dft", "known_error": "In our tests on 74 crystals, 83 quadrupole couplings of various elements lay typically 10% from the measured ones, and within 25% four times in five, though small ones can be far off."}, "notes": ["The gradients are for atoms at rest. Vzz is the tensor's principal value of largest size. A coupling is the size of eQVzz/h, for the isotope's tabulated quadrupole moment Q (Stone, IAEA, INDC(NDS)-0833, 2021). A site's number counts its element's sites in the structure's order."], "caution": "Some of these results are doubtful; see the notes after them.", "structure": {"cell": {"a": 4.324, "c": 6.13}, "sites": [["Sc", "1a", 0, 0, 0], ["Mg", "1d", 0.5, 0.5, 0.5], ["Rh", "4i", 0, 0.5, 0.2543], ["Ga", "1b", 0, 0, 0.5], ["Ga", "1c", 0.5, 0.5, 0]], "relaxed_in": "r²SCAN", "starting_structure": "a calculated one from the Open Quantum Materials Database"}, "values": {"sites": {"Sc": {"Vzz_1e21_V_per_m2": -0.11, "asymmetry": 0.0, "isotope": "45Sc", "quadrupole_coupling_size_MHz": 0.573, "highest_NQR_line_MHz": 0.123}, "Mg": {"Vzz_1e21_V_per_m2": 0.05, "asymmetry": 0.0, "isotope": "25Mg", "quadrupole_coupling_size_MHz": 0.233, "highest_NQR_line_MHz": 0.07}, "Rh": {"Vzz_1e21_V_per_m2": -1.77, "asymmetry": 0.39}, "Ga1": {"Vzz_1e21_V_per_m2": -0.82, "asymmetry": 0.0, "Vzz_axis": "along c", "isotope": "69Ga", "quadrupole_coupling_size_MHz": 3.38, "highest_NQR_line_MHz": 1.69}, "Ga2": {"Vzz_1e21_V_per_m2": 0.94, "asymmetry": 0.0, "Vzz_axis": "along c", "isotope": "69Ga", "quadrupole_coupling_size_MHz": 3.89, "highest_NQR_line_MHz": 1.95}}}, "ground_state": {"method": "r²SCAN", "program": "dft", "energy_above_hull_meV_per_atom": 0, "magnetic_order": "none"}, "notes_on_the_results": {"notes": ["By Löwdin's projections, Ga1's p orbital along the axis of Vzz holds 0.81 electrons, and the two across it 0.84 each on average; Ga2's p orbital along the axis of Vzz holds 0.84 electrons, and the two across it 0.81 each on average. These counts move charge from anions to cations, so they compare only between sites with like neighbours, and to about 0.03 electron. In our tests an imbalance of under 0.2 electron followed the gradient poorly.", "At Sc, Mg and Rh, a coarser mesh of k-points may change the gradient by up to a quarter, or by 0.04 × 10²¹ V/m² where it is small."]}, "run_times": {"this_property": ["r²SCAN single point with electric field gradients (8 atoms, 3,528 k-points): 13 s on 16 vCPUs (AMD EPYC).", "r²SCAN single point with electric field gradients (8 atoms, 1,694 k-points): 23 s on 4 vCPUs (AMD EPYC).", "r²SCAN single point (8 atoms, 768 k-points): 19 s on 4 vCPUs (AMD EPYC).", "Together these used 6.3 vCPU-minutes."]}}